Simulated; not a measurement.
{"formula": "Ti6NbSn", "space_group": "Amm2", "property": "magnetic ground state among collinear orders", "method": {"name": "r²SCAN", "program": "dft", "known_error": "On metals with no moment on V to Ni or in an f shell in our tests, it told rightly whether a magnet has a net moment or is an antiferromagnet in 4 of 7, gave moments to 7 of 18 that have no magnetic order, and made weak magnets' moments several times too large. Its competing phases and elements may have used any of our builds. Put on one zero, their energies agreed within 0.13 meV per atom in nine of ten, but about one magnetic run in fifty ended in another state."}, "notes": ["The moments are spins alone, and a site's is that within a sphere whose radius is about 0.4 of its atom's shortest bond.", "A label such as Ti1 counts that element's sites, in the structure's order.", "The values with spin–orbit coupling rest on a further run, with no atom moved and the spins started along c. All the others leave it out.", "r²SCAN can give a metal moments that are too large, or that the real one lacks, and can choose the wrong order."], "caution": "Some of these results are doubtful; see the notes after them.", "structure": {"cell": {"a": 4.448, "b": 6.784, "c": 9.443}, "sites": [["Ti", "2a", 0, 0, 0], ["Ti", "2b", 0.5, 0, 0.2282], ["Ti", "4d", 0, 0.2267, 0.2473], ["Ti", "4e", 0.5, 0.2399, 0.4882], ["Nb", "2a", 0, 0, 0.4961], ["Sn", "2b", 0.5, 0, 0.7431]], "relaxed_in": "r²SCAN", "starting_structure": "a calculated one from the Alexandria database"}, "values": {"magnetic_order": "antiferromagnetic", "kind_of_order_is_decided_in_this_method": true, "net_moment_μB_per_formula_unit": 0.0, "site_moments_μB": {"Ti1": [0.72, -0.72], "Ti2": [0.84, -0.84], "Ti3": [0.47, -0.47, 0.16, -0.16], "Ti4": [0.66, -0.66, 0.57, -0.57]}, "with_spin_orbit": {"sizes_of_spin_moments_μB": {"Ti": {"from": 0.16, "to": 0.84}}}, "without_it_on_the_same_k_points": {"sizes_of_spin_moments_μB": {"Ti": {"from": 0.16, "to": 0.84}}}, "list_of_orders": [{"order": "spins opposed in all of the Ti1–Ti3 pairs at 2.80 Å and none of the Ti2–Ti4 pairs at 2.92 Å", "energy_meV_per_magnetic_atom": -10.9}, {"order": "the ground state's order (spins opposed in all of the Ti1–Ti3 pairs at 2.80 Å and half of the Ti2–Ti4 pairs at 2.92 Å)", "energy_meV_per_magnetic_atom": -9.0}, {"order": "spins opposed in all of the Ti1–Ti3 pairs at 2.80 Å and all of the Ti2–Ti4 pairs at 2.92 Å", "energy_meV_per_magnetic_atom": 0}]}, "ground_state": {"method": "r²SCAN", "program": "dft", "energy_above_hull_meV_per_atom": 49}, "notes_on_the_results": {"notes": ["By their coarse meshes of k-points, the list's energies can be several meV off.", "The crystal's relaxation moved far from the starting structure.", "Spins are parallel out to 2.71 Å, and opposed in all of the Ti1–Ti3 pairs at 2.80 Å and in none of the Ti1–Ti4 pairs at 2.84 Å. That leaves out the Ti atoms with smaller moments.", "This is the lowest state found from 53 collinear starts. The list's distances and energies, per magnetic atom, are from rougher runs with fewer k-points, on one structure close to the final one. With the two compared states relaxed and with the full k-points, this state lies 17.9 meV per magnetic atom below parallel spins. The order that is lowest in the list ends 1.9 meV per magnetic atom above this one. The atoms that count as magnetic here are 5/6 of the Ti.", "In its magnetic order, a distortion strains the crystal by up to 0.3% and shifts atoms by up to 0.01 Å, which is averaged out in the structure that is given."]}}